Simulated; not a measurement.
{"formula": "Ca2CuZn2P3", "space_group": "P6_3/mmc", "property": "point defect", "of": {"defect": "La on Ca's site"}, "method": {"name": "r²SCAN supercell at one k-point, searched from several starting structures in PBEsol, corrected for its size, and set against HSE06's band edges", "program": "VASP 6.6.1, with our DFT code for the band edges and the permittivity, and pydefect 0.10.1 for the correction", "known_error": "Twenty donors' levels were 0.15 eV from measured ones on average, but the seven deeper than 0.1 eV were 0.4 off and the worst 1.4; formation energies were 0.5 eV off for Schottky and Frenkel pairs, nearly all in halides, and a like calculation of neutral oxygen vacancies was 0.8 eV off."}, "notes": ["Charges from +1 to −3 were calculated, in a supercell of 112 atoms whose images lie 10.6 Å apart. There, at one mean-value k-point, away from Γ, VASP relaxed 18 defect structures with PBEsol, and then, with r²SCAN, the best at each charge that the defect held. A relaxation stops, often at its first step in the second functional, once it is predicted to gain under 4 meV more in the first or 8 meV in the second, and that gain is counted. One that runs out of steps may have up to 50 meV left. The size correction (after Kumagai and Oba) uses a static permittivity of 16 to 20 by axis."], "caution": "Some of these results are doubtful; see the notes after them.", "structure": {"cell": {"a": 4.015, "c": 21.465}, "sites": [["Ca", "4e", 0, 0, 0.1586], ["Cu", "2c", "1/3", "2/3", 0.25], ["Zn", "4f", "1/3", "2/3", 0.5424], ["P", "2d", "1/3", "2/3", 0.75], ["P", "4f", "1/3", "2/3", 0.0749]], "relaxed_in": "r²SCAN", "starting_structure": "a measured one from the Crystallography Open Database"}, "values": {"host_band_gap_eV": 0.88, "stable_charges": [1, 0], "transition_levels": [{"charges": "+1/0", "above_valence_band_eV": 0.77, "below_conduction_band_eV": 0.12, "kind": "probably a shallow donor"}], "formation_energy_with_fermi_level_at_valence_band_top_eV": {"+1": 0.23, "0": 1.0}, "formation_energy_with_fermi_level_in_mid_gap_eV": 0.67, "growth_for_these_energies": {"favours_the_defect": "most", "chemical_potentials_from_elements_at_0_K_eV": {"La": -3.03, "Ca": -2.4}, "in_equilibrium_with": ["elemental Cu", "solid CaZn₂P₂ from the Materials Project", "solid LaP from the Materials Project"]}, "unpaired_electrons": {"+1": 0, "0": 1}}, "ground_state": {"method": "r²SCAN", "program": "our DFT code", "energy_above_hull_meV_per_atom": 0, "magnetic_order": "none"}, "notes_on_the_results": {"notes": ["Aligned by the mean electrostatic potential, HSE06's valence-band top lies 0.30 eV below r²SCAN's, and its conduction-band bottom 0.14 eV above r²SCAN's, whose gap is 0.44 eV with the supercell's settings. Unless it is said below, a deep level stays put while those edges move, so its depth changes by that edge's shift.", "At a charge of 0 the electron has a wide orbital made of the band's own states, so that electron's energy is counted from the conduction-band bottom, and moves with it from r²SCAN to HSE06.", "At a charge of +1, it has 6 P at 2.94 to 3.05 Å, 3 Cu at 3.07 Å and 3 Zn at 3.41 to 3.44 Å, where Ca had 6 P at 2.93 to 3.04 Å, 3 Cu at 3.04 Å and 3 Zn at 3.40 Å. At a charge of 0, with one unpaired electron, it has 6 P at 2.97 to 3.06 Å, 3 Cu at 3.04 to 3.09 Å and 3 Zn at 3.43 Å, where Ca had 6 P at 2.93 to 3.04 Å, 3 Cu at 3.04 Å and 3 Zn at 3.40 Å.", "Where La has a partly filled d or f shell, its levels are less sure, since r²SCAN misplaces such a shell. At a charge of −1 the extra electrons spread widely from each of the search's usual starting structures that settled in PBEsol, whose conduction band lies too low. So four distorted starting structures were relaxed again at a k-point where that band lies 0.15 eV higher. None gave a settled structure with those electrons localised in the gap. A DX centre isn't ruled out.", "With the Fermi level at the valence-band top, the formation energy is 1.93 eV at a charge of −1. By these runs that charge is never stable, and in a larger cell the defect may not keep it.", "The level (+1/0) is probably shallow, since nearly all of its depth is the correction for the cell's size. Only the nearest neighbours are listed, so longer bonds may be left out.", "The remaining notes are on the crystal's structure and ground state.", "In r²SCAN, a gap as narrow as this crystal's is often half the real one, or less."]}, "run_times": {"this_property": ["Our DFT code, r²SCAN single point (16 atoms, 72 k-points): 12 s on 4 vCPUs (AMD EPYC).", "Our DFT code, HSE06 single point with band energies (16 atoms, 98 k-points, bands at 1 k-point): 2.2 min on 16 vCPUs (AMD EPYC).", "Our DFT code, r²SCAN single point with band energies (16 atoms, 98 k-points, bands at 4 k-points): 12 s on 4 vCPUs (AMD EPYC).", "Our DFT code, r²SCAN DFPT Γ-point phonons, permittivity and Born charges with their ground state (16 atoms, 162 k-points, further k-points of its own for the field's response): 1.8 min on 16 vCPUs (AMD EPYC).", "pydefect, finite-size charge corrections, 20 runs: 2 to 4 s each on 4 vCPUs, summing to 55 s.", "Its runs, timed or not, include those on the perfect crystal, and any on an element, but not those behind its hull of competing phases."]}}